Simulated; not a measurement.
{"formula": "Li3PaSn2Se6", "space_group": "C2/m", "property": "Bader charges", "method": {"name": "r²SCAN, with Bader's analysis of the density", "program": "our DFT code", "known_error": "In our tests on over 100 crystals, our DFT code's and VASP's mean charges of an element differed by 0.01 e in the median, and by about 0.3 e at most, in perchlorates, where our DFT code's match a calculation with all the electrons."}, "notes": ["A Bader charge is not an oxidation state: in a salt it's usually smaller, and in an alloy it also counts how the atoms share the space.", "Our own script averages the atoms' charges, and gives any maximum of the density on a bond between two like atoms of a non-metal or metalloid to those atoms.", "The values leave out spin–orbit coupling.", "The remaining notes are on the crystal's structure and ground state.", "Few compounds of Pa have been made, so a missing competing phase is likelier than usual.", "With spin–orbit coupling a gap in r²SCAN is usually too narrow, so it needn't be nearer the real one than the gap without."], "structure": {"cell": {"a": 7.262, "b": 12.641, "c": 6.809, "beta": 110.72}, "sites": [["Li", "2a", 0, 0, 0], ["Li", "4g", 0, 0.3394, 0], ["Pa", "2d", 0, 0.5, 0.5], ["Sn", "4h", 0, 0.1678, 0.5], ["Se", "4i", 0.2671, 0, 0.7474], ["Se", "8j", 0.2406, 0.3439, 0.7553]], "relaxed_in": "r²SCAN", "starting_structure": "a calculated one from the Alexandria database"}, "values": {"mean_charges_e": {"Li": 0.91, "Pa": 2.14, "Sn": 0.98, "Se": -1.14}, "mean_basin_volumes_Å3": {"Li": 4.3, "Pa": 20.1, "Sn": 22.9, "Se": 35.6}}, "ground_state": {"method": "r²SCAN", "program": "our DFT code", "energy_above_hull_meV_per_atom": 24, "magnetic_order": "none"}, "notes_on_the_results": {"notes": ["The remaining notes are on the crystal's structure and ground state.", "At its size, the gap in r²SCAN is typically 20 to 40% too narrow, by our tests, and can be under half the real one."]}, "run_times": {"this_property": ["Our DFT code, r²SCAN single point with Bader charges (12 atoms, 135 k-points): 81 s on 4 vCPUs (Intel Xeon)."]}}